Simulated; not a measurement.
{"material": "amorphous C₅₁H₂₉Si₁₅O₅ at 2.197 g/cm³", "family": "covalent amorphous films", "design": {"base": "C", "second": "Si", "second_percent": 15, "third": "H", "third_percent": 29, "fourth": "O", "fourth_percent": 5, "packing": 87}, "nominal_atomic_percent": {"C": 51.0, "H": 29.0, "O": 5.0, "Si": 15.0}, "method": "One cell of this glass, which learned potentials quenched from the melt and DFT then relaxed. One cell's values scatter about the glass's. Springs hindered gas molecules from forming while it was hot, and O from bonding to C or H. The density is an input. So fast a quench leaves far more dangling bonds than a real film has, and the composition may really crystallise or unmix. VASP then calculated the cells in r²SCAN+rVV10 at one k-point, without spin. A cell counts as relaxed if no force is over 0.15 eV/Å. A learned potential proposes how the ions follow a strain or a field, and directions in which it slides are pinned. That can leave one cell's modulus a fifth too high. The moduli are Voigt's averages, an upper bound. Neighbours are counted within 0.4 Å of the sum of their covalent radii but not across four-membered rings, and their means are over the atoms other than hydrogen. The mean bond length averages each kind of bond's median, and leaves out bonds to hydrogen. The formation energy is from the elements' crystals and molecules, whose runs had their own cutoff and k-meshes, with no correction. The electrons' responses are plain r²SCAN's. The spectrum is of independent electrons on a finer mesh, with the empty bands raised by HSE06's shift. The index is at 633 nm, from ε∞ in a finite field, with that spectrum's dispersion. A defect's absorption can pull a cell's index below √ε∞.", "check_against_measurements": {"summary": "Against measurements on deposited films, at their measured densities, this method's mean error, and its root-mean-square error in a change, were: Young's modulus 15% high and 31% (9 cases, and 4 with no value); index 31% high and 76% (10 cases, and 7 with no value); dielectric constant κ 4% low and 23% (13 cases, and 1 with no value). Over amorphous materials of all sorts, they were 1% high and 2% for 50 bond lengths, and 1% high and 13% for 53 coordination numbers. The index did no better than predicting no change. No formation energy or thermal conductivity was compared.", "properties": {"Young's modulus": {"bar": "missed, with an error in a change of 31%, against a bar of 22% and 143% for predicting no change", "least_change_taken_as_resolved": "37%"}, "dielectric constant κ": {"bar": "missed, with an error in a change of 23%, against a bar of 15% and 40% for predicting no change", "least_change_taken_as_resolved": "27%"}, "mean bond length": {"bar": "missed, with an error in a change of 2.7% among films, against a bar of 2% and 22% for predicting no change", "least_change_taken_as_resolved": "4%"}, "mean coordination number": {"bar": "missed, with an error in a change of 13% (15% among films), against a bar of 10% and 69% for predicting no change", "least_change_taken_as_resolved": "17%"}}, "failed": {"refractive index": "an error in a change of 76%, against a bar of 3.5% and 18% for predicting no change"}}, "atoms_in_the_cell": {"C": 63, "H": 36, "O": 6, "Si": 19}, "density_g_per_cm3": 2.197, "youngs_modulus_gpa": 151.191, "mean_coordination": 3.455, "mean_bond_length_angstrom": 1.684, "formation_energy_ev_per_atom": -0.017, "pressure_gpa": 4.372, "bulk_modulus_gpa": 116.009, "shear_modulus_gpa": 58.93, "hse06_gap_between_levels_at_gamma_ev": 0.403, "failures": ["It gave no response to a field. The electrons didn't reach self-consistency."], "structure_from_the_learned_potential": {"cubic_cell_side_angstrom": 10.245, "positions_angstrom": {"C": [[9.194, 8.254, 6.573], [8.882, 2.241, 9.318], [3.886, 6.892, 7.861], [4.647, 1.712, 3.549], [7.813, 7.232, 9.994], [5.281, 7.593, 4.713], [2.278, 6.109, 3.936], [3.912, 6.918, 0.463], [9.26, 3.057, 1.763], [1.337, 7.046, 0.454], [2.445, 6.516, 2.601], [7.133, 3.504, 4.783], [7.92, 8.469, 3.759], [5.072, 4.22, 1.034], [6.835, 3.455, 9.612], [10.159, 6.738, 3.936], [1.445, 7.695, 7.942], [9.059, 7.27, 0.438], [7.842, 7.758, 2.468], [2.612, 7.016, 9.993], [4.981, 0.431, 1.039], [4.373, 3.339, 5.445], [1.474, 8.347, 6.653], [0.03, 7.084, 2.562], [4.691, 2.005, 4.892], [7.988, 6.991, 8.522], [4.737, 2.433, 7.789], [3.766, 3.12, 6.816], [5.03, 2.869, 1.398], [0.998, 6.142, 4.555], [1.112, 10.056, 1.171], [5.613, 1.749, 0.724], [6.623, 2.061, 10.098], [8.082, 10.23, 10.178], [9.071, 7.401, 1.835], [1.916, 1.223, 8.465], [2.549, 8.323, 5.795], [9.221, 7.618, 7.906], [0.207, 9.099, 6.339], [1.283, 6.907, 1.886], [0.166, 7.555, 8.613], [7.696, 1.254, 9.471], [4.359, 4.986, 2.016], [0.815, 5.632, 5.936], [8.363, 3.647, 9.681], [8.909, 3.178, 3.224], [2.578, 9.852, 1.184], [7.627, 3.795, 3.594], [5.186, 0.951, 7.568], [6.524, 7.324, 0.436], [0.115, 7.218, 10.001], [4.495, 2.786, 2.689], [5.125, 7.268, 10.074], [3.32, 5.599, 4.855], [8.805, 4.163, 0.805], [3.852, 4.371, 4.479], [4.097, 4.085, 3.102], [5.897, 4.567, 10.101], [3.837, 6.42, 1.929], [3.483, 0.565, 0.957], [2.594, 7.207, 8.582], [6.607, 7.555, 1.836], [4.981, 7.676, 8.619]], "H": [[0.151, 9.987, 6.981], [9.682, 1.919, 9.969], [0.647, 9.466, 0.383], [1.028, 0.749, 8.884], [8.915, 9.741, 9.676], [3.125, 1.575, 0.818], [8.705, 4.35, 8.924], [4.816, 0.284, 8.347], [8.617, 9.314, 3.623], [9.607, 4.886, 0.652], [2.757, 0.636, 8.819], [4.639, 8.719, 8.609], [7.189, 4.579, 2.976], [10.243, 6.166, 6.425], [2.923, 8.853, 1.402], [7.264, 9.524, 10.213], [8.377, 0.185, 0.969], [5.366, 9.829, 0.476], [8.875, 2.099, 1.43], [3.479, 4.085, 7.233], [1.08, 4.632, 2.137], [0.851, 0.848, 1.015], [8.001, 4.748, 1.247], [1.869, 1.104, 7.387], [0.236, 9.458, 5.317], [8.07, 5.9, 8.36], [6.544, 5.397, 0.095], [9.643, 3.848, 3.72], [2.869, 2.534, 6.674], [0.66, 9.721, 2.108], [5.276, 4.957, 9.28], [1.701, 5.833, 6.534], [3.121, 3.797, 9.209], [4.088, 5.833, 8.078], [9.303, 2.228, 8.316], [4.349, 2.481, 8.8]], "O": [[9.137, 3.58, 6.523], [1.907, 0.518, 4.694], [1.349, 2.969, 0.283], [1.227, 2.883, 5.429], [1.581, 2.316, 2.866], [0.986, 3.839, 7.972]], "Si": [[1.909, 3.002, 9.022], [5.967, 4.383, 5.784], [4.863, 0.468, 5.829], [3.093, 9.666, 4.691], [7.588, 9.339, 6.599], [0.833, 3.256, 1.775], [0.964, 1.744, 4.267], [4.846, 10.179, 2.929], [8.992, 1.343, 3.986], [6.345, 9.193, 4.587], [3.832, 7.055, 5.903], [8.692, 7.281, 4.954], [5.041, 7.65, 2.864], [6.544, 6.538, 5.563], [7.113, 1.015, 7.658], [8.151, 2.405, 5.859], [0.478, 3.898, 6.426], [6.524, 7.593, 7.592], [6.349, 3.37, 7.789]]}}, "structure_relaxed_by_dft": {"cubic_cell_side_angstrom": 10.245, "positions_angstrom": {"C": [[9.183, 8.249, 6.593], [8.914, 2.234, 9.298], [3.891, 6.91, 7.888], [4.632, 1.746, 3.54], [7.799, 7.237, 10.034], [5.297, 7.624, 4.761], [2.282, 6.129, 3.95], [3.908, 6.93, 0.489], [9.259, 3.07, 1.715], [1.325, 7.056, 0.479], [2.44, 6.534, 2.62], [7.127, 3.448, 4.765], [7.936, 8.44, 3.813], [5.037, 4.221, 0.976], [6.861, 3.436, 9.591], [10.156, 6.709, 3.956], [1.43, 7.699, 7.969], [9.055, 7.28, 0.475], [7.835, 7.761, 2.503], [2.615, 7.032, 10.013], [5.007, 0.422, 1.038], [4.367, 3.372, 5.444], [1.456, 8.358, 6.7], [0.025, 7.093, 2.594], [4.643, 2.025, 4.884], [7.977, 6.981, 8.562], [4.713, 2.428, 7.778], [3.752, 3.143, 6.814], [5.019, 2.883, 1.363], [0.999, 6.126, 4.574], [1.122, 10.071, 1.168], [5.638, 1.749, 0.715], [6.662, 2.048, 10.111], [8.127, 10.214, 10.149], [9.068, 7.418, 1.862], [1.933, 1.232, 8.486], [2.546, 8.368, 5.838], [9.211, 7.603, 7.935], [0.187, 9.121, 6.388], [1.275, 6.922, 1.907], [0.153, 7.54, 8.639], [7.724, 1.245, 9.464], [4.354, 5.005, 1.994], [0.829, 5.582, 5.949], [8.386, 3.647, 9.643], [8.855, 3.167, 3.162], [2.588, 9.849, 1.185], [7.578, 3.777, 3.554], [5.21, 0.953, 7.539], [6.522, 7.328, 0.475], [0.11, 7.202, 10.032], [4.504, 2.816, 2.669], [5.125, 7.274, 10.111], [3.332, 5.633, 4.854], [8.811, 4.179, 0.764], [3.857, 4.408, 4.472], [4.12, 4.122, 3.09], [5.89, 4.548, 10.038], [3.83, 6.437, 1.94], [3.503, 0.552, 0.945], [2.592, 7.213, 8.615], [6.604, 7.569, 1.883], [4.978, 7.68, 8.65]], "H": [[0.12, 9.991, 7.061], [9.721, 1.921, 9.951], [0.646, 9.47, 0.39], [1.05, 0.758, 8.925], [8.954, 9.737, 9.616], [3.145, 1.567, 0.811], [8.728, 4.338, 8.871], [4.835, 0.272, 8.308], [8.663, 9.27, 3.697], [9.616, 4.907, 0.612], [2.787, 0.645, 8.821], [4.673, 8.74, 8.648], [7.117, 4.564, 2.951], [0.019, 6.106, 6.474], [2.917, 8.846, 1.421], [7.31, 9.502, 10.188], [8.442, 0.162, 0.94], [5.405, 9.834, 0.458], [8.928, 2.101, 1.348], [3.49, 4.11, 7.254], [1.005, 4.725, 2.123], [0.876, 0.867, 0.987], [7.995, 4.766, 1.195], [1.851, 1.131, 7.403], [0.219, 9.498, 5.369], [8.044, 5.887, 8.42], [6.519, 5.403, 0.001], [9.582, 3.817, 3.7], [2.843, 2.574, 6.663], [0.665, 9.764, 2.117], [5.25, 4.89, 9.196], [1.715, 5.767, 6.555], [3.136, 3.836, 9.17], [4.074, 5.837, 8.072], [9.329, 2.212, 8.292], [4.318, 2.443, 8.792]], "O": [[9.134, 3.534, 6.499], [1.83, 0.416, 4.444], [1.413, 3.029, 0.311], [1.207, 2.734, 5.508], [1.577, 2.436, 2.902], [0.954, 3.809, 7.993]], "Si": [[1.926, 3.018, 9.036], [5.978, 4.345, 5.758], [4.812, 0.494, 5.795], [3.057, 9.666, 4.712], [7.575, 9.318, 6.643], [0.828, 3.332, 1.776], [0.928, 1.728, 4.226], [4.883, 10.198, 2.931], [8.962, 1.321, 3.869], [6.385, 9.216, 4.603], [3.831, 7.078, 5.936], [8.696, 7.235, 5.003], [5.029, 7.66, 2.914], [6.522, 6.51, 5.607], [7.125, 1.023, 7.655], [8.197, 2.356, 5.776], [0.48, 3.845, 6.436], [6.515, 7.577, 7.63], [6.326, 3.345, 7.79]]}}, "run_times": ["melt and quenches on learned NEPs in LAMMPS, and an anneal on PET-MAD-S 1.6, 6 runs (123 to 126 atoms): 6,623 to 7,462 s each on 4 vCPUs (AMD EPYC).", "r²SCAN+rVV10 relaxation in VASP, 6 runs (123 to 126 atoms): 415 to 905 s each on 16 vCPUs (AMD EPYC, Intel Xeon).", "a step, with no result, 4 runs: 58 to 7,009 s each on 16 vCPUs (AMD EPYC, Intel Xeon).", "r²SCAN+rVV10 elastic constants in VASP, 6 runs (123 to 126 atoms): 597 to 1,417 s each on 16 vCPUs (AMD EPYC, Intel Xeon).", "HSE06 levels in VASP, 4 runs (123 to 126 atoms): 83 to 623 s each on 16 vCPUs (AMD EPYC, Intel Xeon).", "r²SCAN optical spectrum in VASP, 4 runs (123 to 126 atoms): 438 to 669 s each on 16 vCPUs (AMD EPYC, Intel Xeon)."]}